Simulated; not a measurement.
{"formula": "La2ZnSe4", "space_group": "Fd-3m", "property": "band gap under pressure", "method": {"name": "r²SCAN+rVV10, from cells of slightly less and more volume with the shape and atoms relaxed, at 0 K", "program": "dft", "known_error": "In our tests of r²SCAN on nine mostly stiff crystals without moments, the gap's dE/d ln V was on average 1.0 eV from the measured one and its dE/dP 7 meV per GPa, though a soft crystal's error per GPa can be many times that."}, "caution": "The crystal's structure or ground state is in some doubt; see the notes after the results.", "structure": {"origin_choice": 2, "cell": {"a": 11.884}, "sites": [["La", "16c", 0, 0, 0], ["Zn", "8b", 0.375, 0.375, 0.375], ["Se", "32e", 0.2525, 0.2525, 0.2525]], "relaxed_in": "r²SCAN+rVV10", "starting_structure": "a guess, made by putting other elements into a known structure and scaling its cell"}, "values": {"gap_slope_with_pressure_meV_per_GPa": -24.4, "gap_slope_with_log_volume_eV": 1.36, "least_direct_gap_slope_with_log_volume_eV": 1.36, "hydrostatic_bulk_modulus_GPa": 55.5}, "ground_state": {"method": "r²SCAN+rVV10", "program": "dft", "energy_above_hull_meV_per_atom": 192, "band_gap_eV": 0.64, "magnetic_order": "none"}, "notes_on_the_results": {"notes": ["With 2% less and more volume (steps of 0.02 in ln V), and the shape and atoms relaxed, the pressure changes by +1.16 and −1.06 GPa, which is a bulk modulus of 55.5 GPa.", "The r²SCAN+rVV10 gap changes by −29 meV when squeezed and by +25 meV when stretched, so dE/d ln V is 1.36 eV and dE/dP is −24.4 meV per GPa.", "The gap stays direct, so the least direct gap has nearly the same slope.", "The remaining notes are on the crystal's structure and ground state.", "At its size, the gap in r²SCAN+rVV10 is typically 20 to 40% too narrow, by our tests, and can be under half the real one."]}, "run_times": {"this_property": ["r²SCAN+rVV10 relaxation in a fixed cell, 3 runs (14 atoms, 5×5×5 k-mesh): from 5 s (1 step) to 15 s (3 steps) on 16 vCPUs (AMD EPYC), summing to 32 s.", "r²SCAN+rVV10 single point with band energies, 3 runs (14 atoms, 4×4×4 k-mesh, bands at 8 k-points): 14 to 16 s each on 4 vCPUs (AMD EPYC), summing to 45 s.", "Together these used 12 vCPU-minutes."]}}